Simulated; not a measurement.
{"formula": "Ba2YV3O11", "space_group": "P2_1/c", "property": "refractive index and optical absorption", "method": {"name": "r²SCAN by independent particles, moved to HSE06's gap, without excitons, local fields, phonons or spin–orbit coupling", "program": "dft", "known_error": "In our tests on 54 crystals with direct gaps over 1.2 eV, it missed the refractive index measured below the gap by 3% on average, while Abbe numbers were about a quarter too high, and absorption near the edge was often only half the measured."}, "notes": ["The onsets share the error of HSE06's gap. In our tests on 35 oxides of early transition metals to which it gave over 4 eV, HSE06's gap was always wider than the measured one, mostly an edge of absorption, by 1.0 eV on average.", "Coordinates of k are in the reciprocal axes of the conventional cell.", "The remaining notes are on the crystal's structure and ground state.", "In our tests on thirteen oxides of pentavalent V, the gap in r²SCAN was from 13% narrower than the measured one to 30% wider, and more often wider."], "structure": {"cell": {"a": 12.334, "b": 7.672, "c": 11.171, "beta": 104.03}, "sites": [["Ba", "4e", 0.0535, 0.2445, 0.3916], ["Ba", "4e", 0.2735, 0.7252, 0.9462], ["Y", "4e", 0.4888, 0.0099, 0.2177], ["V", "4e", 0.181, 0.0166, 0.1752], ["V", "4e", 0.1911, 0.022, 0.6776], ["V", "4e", 0.4074, 0.2449, 0.9802], ["O", "4e", 0.1068, 0.5607, 0.7708], ["O", "4e", 0.1191, 0.5618, 0.0436], ["O", "4e", 0.1218, 0.5588, 0.5352], ["O", "4e", 0.1325, 0.5541, 0.286], ["O", "4e", 0.1645, 0.2518, 0.6684], ["O", "4e", 0.2877, 0.1455, 0.449], ["O", "4e", 0.3141, 0.5589, 0.723], ["O", "4e", 0.3271, 0.5434, 0.2079], ["O", "4e", 0.3865, 0.0297, 1.0029], ["O", "4e", 0.4801, 0.2317, 0.3634], ["O", "4e", 0.4927, 0.2006, 0.6233]], "relaxed_in": "r²SCAN", "starting_structure": "a calculated one from the Materials Project"}, "values": {"refractive_index_at_long_wavelengths": 1.96, "electronic_permittivity": 3.85, "refractive_index_at_589_nm": 2.01, "refractive_index_at_589_nm_by_polarisation": {"along b": 1.97, "at 22° from c": 2.02, "at 36° from a": 2.04}, "birefringence_at_long_wavelengths": 0.066, "birefringence_at_589_nm": 0.07, "abbe_number": 30, "onset_of_direct_absorption_at_1_per_μm_eV": 5.13, "onset_above_band_gap_eV": 0.05, "onset_of_direct_absorption_at_10_per_μm_eV": 5.25, "direct_absorption_at_589_nm_per_μm": 0, "efficiency_of_an_ideal_solar_cell_0.5_μm_thick_by_direct_absorption_percent": 0.0}, "ground_state": {"method": "r²SCAN", "program": "dft", "energy_above_hull_meV_per_atom": 8, "magnetic_order": "none"}, "notes_on_the_results": {"notes": ["Every transition is moved up by 1.21 eV, which makes the least direct gap 5.07 eV, as in HSE06. That is also its band gap.", "The transition across r²SCAN's least direct gap, at a point near k = (0, 0.43, 0), is weak: its Kane energy 2|p|²/m is 0.01 eV, as a mean over polarisations. Several states lie at each end, and the Kane energy is summed over those at one end. The first transition at that point whose mean Kane energy is 1 eV or more lies 0.35 eV higher.", "The polarisations' onsets lie close together: their spread, from where one reaches 1 per μm to where all do, is 0.03 eV.", "Up to 12 eV, the mean ε₂, smoothed by 0.1 eV, has peaks of 4.6 at 6.2 eV and 5.4 at 8.6 eV."]}, "run_times": {"this_property": ["HSE06 single point with band energies (68 atoms, 9 k-points, bands at 9 k-points): 88 s on 32 vCPUs (AMD EPYC).", "r²SCAN single point with independent-particle optics (68 atoms, 18 k-points, 605 bands, k·p interpolation between the k-points): 3.4 min on 16 vCPUs (Intel Xeon).", "r²SCAN single point with independent-particle optics (68 atoms, 18 k-points, 1 k-point for the optics, 240 empty bands): 60 s on 16 vCPUs (AMD EPYC).", "Together these used 2.0 vCPU-hours."]}}